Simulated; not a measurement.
{"formula": "Al4SiO8", "space_group": "C2/m", "property": "point defect", "of": {"defect": "Si on Al's site", "site": ["Al", "4i", 0.4611, 0, 0.2804]}, "method": {"name": "HSE06 supercell at one k-point, with the atoms held where r²SCAN left them after a search in PBEsol, and corrected for its size", "program": "VASP 6.6.1, with our DFT code for the band gap and the permittivities, and pydefect 0.10.1 for the correction"}, "notes": ["Only the nearest neighbours are listed, so longer bonds may be left out.", "The remaining notes are on the crystal's structure and ground state.", "The gap in r²SCAN is typically 20 to 30% too narrow, by our tests."], "caution": "Some of these results are doubtful; see the notes after them.", "values": {"host_band_gap_eV": 6.63, "stable_charges": null, "transition_levels": [{"charges": "+1/-1", "above_valence_band_eV": null, "below_conduction_band_eV": null}]}, "structure": {"cell": {"a": 11.779, "b": 2.854, "c": 9.036, "beta": 125.56}, "sites": [["Al", "4i", 0.2415, 0, 0.6399], ["Al", "4i", 0.4611, 0, 0.2804], ["Si", "2a", 0, 0, 0], ["O", "4i", 0.1116, 0, 0.6974], ["O", "4i", 0.1577, 0, 0.2116], ["O", "4i", 0.3558, 0, 0.5391], ["O", "4i", 0.4427, 0, 0.0728]], "relaxed_in": "r²SCAN", "starting_structure": "a calculated one from the Open Quantum Materials Database"}, "ground_state": {"method": "r²SCAN", "program": "our DFT code", "energy_above_hull_meV_per_atom": 61, "magnetic_order": "none"}, "notes_on_the_results": {"notes": ["Charges from +1 to −1 were calculated, in a supercell of 104 atoms whose images lie 10.7 Å apart. There, at one mean-value k-point, away from Γ, VASP relaxed 13 defect structures with PBEsol, and then, with r²SCAN, the best at each charge that the defect held. A relaxation stops, often at its first step in the second functional, once it is predicted to gain under 4 meV more in the first or 8 meV in the second, and that gain is counted. One that runs out of steps may have up to 50 meV left. The size correction (after Kumagai and Oba) uses a static permittivity of 7.1 to 10.0 by axis. Of two sites it is on the one that is lowest at a charge of +1, by 0.48 eV in PBEsol. Its other charges were started only there, and on another site its levels may differ.", "VASP then ran HSE06 on three of the defect's structures and on the perfect cell, with the atoms held. Those are the states that were stable in r²SCAN or might become so, and the hybrid hasn't tested any other charge. The valence-band top is the perfect cell's highest level, moved by r²SCAN's step from its k-point to the true top, and the gap of 6.6 eV is HSE06's by our DFT code.", "As the Fermi level rises through the gap, the defect's charge seems to go from +1 to −1. (+1/−1) isn't settled: at a charge of 0, the study in r²SCAN, with self-interaction taken out, traps its electron, and the hybrid binds it less than that study does, and by under 0.6 eV if at all, on a structure from that study. Whatever that state's energy, the charges +1 and −1 cross 5.29 eV above the valence-band top and 1.34 eV below the conduction-band bottom, so the donor level is at least that deep. The charge of −1 may not be stable at all, since the state at a charge of 0 may lie lower.", "Counting from the valence-band top, the study from r²SCAN's energies, in the same gap, has (+1/0) at 5.27 eV; (0/−1) at 5.36 eV. That study's energy at a charge of 0 isn't plain r²SCAN's, whose self-interaction tends to spread a carrier. The trapped electron's energy is taken from its orbital, as calculated in the same structure without that carrier. Not all of that study's levels are settled.", "At a charge of +1, it has 4 O at 1.64 to 1.67 Å, where Al had 4 O at 1.74 to 1.80 Å. At a charge of −1, it has 3 O at 1.76 to 1.80 Å, where Al had 4 O at 1.74 to 1.80 Å (of which 1 O is now 3.36 Å away), and lies 1.4 Å off the site.", "With self-interaction taken out, the study in r²SCAN traps an electron 1.36 eV from the conduction-band bottom, at a charge of 0. Methods can differ by half an eV or more on such a carrier, even on one structure.", "These further numbers aren't settled. A state at a charge of 0 isn't counted, since a carrier is bound less than in r²SCAN with its self-interaction taken out. If it is counted, then by HSE06's own states, at +1, 0 and −1, the metastable (+1/0) lies 0.50 eV below the conduction-band bottom.", "HSE06 often makes so wide a gap too narrow, by a few tenths of an eV or, in the widest, by over 2 eV, so levels may lie further from one edge or both than is given, and one just inside the true gap may be missed."], "on_the_method": {"known_error": "This sort of defect wasn't checked systematically, but donors' levels deeper than 0.1 eV were 0.3 eV from measured ones on average, and anion vacancies' 0.5 eV."}}, "run_times": {"this_property": ["Our DFT code, r²SCAN single point (13 atoms, 80 k-points): 5 s on 4 vCPUs (Intel Xeon 6975P-C).", "Our DFT code, HSE06 single point with band energies (13 atoms, 48 k-points, bands at 1 k-point): 3.9 min on 16 vCPUs (AMD EPYC).", "Our DFT code, r²SCAN single point with band energies (13 atoms, 144 k-points, bands at 4 k-points): 7 s on 4 vCPUs (AMD EPYC).", "Our DFT code, r²SCAN DFPT Γ-point phonons, permittivity and Born charges with their ground state (13 atoms, 80 k-points, further k-points of its own for the field's response): 16 s on 16 vCPUs (AMD EPYC).", "pydefect, finite-size charge corrections, 18 runs: 2 to 3 s each on 4 vCPUs, summing to 43 s.", "Its runs, timed or not, include those on the perfect crystal, and the semilocal search for the defect's structures."]}}